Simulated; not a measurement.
{"material": "amorphous Ga₄₀Sn₄₀In₂₀ oxide", "nominal_atomic_percent": {"Ga": 14.81, "In": 7.41, "O": 62.96, "Sn": 14.81}, "how_its_cells_were_made": "The learned potential PET-MAD-S 1.6 cooled 6 melts of about 99 atoms (starting temperature 3200 to 4300 K) at 71 to 94 K/ps, with its pressure corrected to DFT's, to 45% of their starting temperature, and then to 300 K in a few ps. VASP, in r²SCAN+rVV10 without spin, then relaxed each glass's atoms and volume at 0 K. Springs kept the hot anions from pairing. So fast a quench leaves more disorder than a real glass has, and the composition may really crystallise or unmix.", "cell": "Number 6 of 6. One cell's values scatter about the glass's.", "atoms_in_the_cell": {"Ga": 15, "In": 7, "O": 61, "Sn": 14}, "structure": {"method": "A learned potential's quench, last relaxed in r²SCAN+rVV10 by our DFT code.", "cubic_cell_side_angstrom": 10.493, "positions_angstrom": {"Ga": [[8.42, 3.87, 8.45], [5.9, 2.6, 7.46], [0.63, 3.66, 10.01], [2.79, 9.5, 4.81], [2.58, 7.42, 7.48], [2.29, 0.28, 7.5], [7.79, 0.0, 6.74], [3.8, 8.03, 2.5], [6.16, 6.97, 0.31], [10.42, 1.23, 8.52], [5.08, 6.17, 7.99], [0.52, 6.99, 9.2], [3.09, 4.74, 4.57], [8.01, 4.27, 5.39], [7.7, 8.38, 2.81]], "In": [[5.88, 5.36, 2.97], [7.52, 1.39, 3.59], [10.37, 9.04, 5.51], [8.64, 1.92, 0.63], [8.21, 7.06, 7.59], [0.15, 3.93, 2.72], [3.09, 5.44, 0.35]], "O": [[4.56, 4.38, 1.42], [0.2, 5.62, 10.34], [2.6, 6.7, 1.82], [3.59, 10.08, 8.81], [6.9, 5.24, 0.97], [2.17, 8.6, 3.34], [0.32, 7.18, 4.8], [1.4, 2.43, 3.59], [7.14, 3.95, 3.87], [8.73, 0.8, 5.32], [6.23, 1.45, 5.12], [6.24, 0.85, 7.73], [6.4, 6.23, 6.73], [0.71, 8.61, 1.12], [1.75, 3.7, 1.23], [5.38, 7.22, 1.96], [7.4, 2.83, 9.66], [2.33, 1.98, 8.26], [9.01, 10.37, 0.87], [4.27, 1.81, 0.56], [2.23, 7.67, 9.37], [9.51, 1.54, 2.84], [6.32, 9.26, 6.44], [8.77, 8.81, 6.63], [7.87, 7.72, 0.95], [6.74, 8.06, 9.01], [6.32, 10.16, 10.22], [7.47, 3.4, 6.93], [4.48, 5.96, 4.49], [9.82, 3.65, 4.85], [7.05, 7.15, 4.05], [9.35, 3.81, 1.08], [3.83, 3.32, 3.64], [3.92, 9.28, 1.05], [3.24, 0.52, 5.79], [0.5, 0.91, 6.72], [4.41, 7.93, 7.31], [1.74, 0.54, 1.36], [4.47, 3.08, 6.36], [4.8, 6.31, 9.77], [0.87, 6.53, 7.41], [8.98, 5.57, 6.3], [8.15, 5.55, 9.13], [1.04, 10.17, 8.9], [9.45, 8.84, 3.25], [1.93, 4.09, 5.98], [1.48, 5.3, 3.8], [1.96, 8.91, 6.44], [9.76, 6.0, 2.42], [0.07, 1.89, 10.25], [9.45, 7.9, 9.18], [8.71, 0.29, 8.5], [4.05, 0.8, 3.02], [3.48, 5.66, 7.27], [2.17, 4.49, 9.29], [6.68, 1.97, 1.62], [10.14, 3.35, 8.27], [0.83, 10.42, 4.24], [4.43, 8.74, 4.26], [6.74, 9.98, 2.72], [5.02, 3.68, 8.78]], "Sn": [[5.35, 0.25, 1.42], [5.42, 9.56, 8.3], [4.39, 1.78, 4.79], [5.74, 3.33, 0.22], [8.83, 5.73, 0.63], [5.61, 7.62, 5.4], [0.06, 10.25, 2.24], [2.81, 2.18, 2.04], [0.84, 7.18, 2.8], [2.22, 9.55, 10.4], [3.04, 3.7, 7.7], [0.06, 1.7, 4.93], [8.24, 9.32, 9.91], [0.4, 5.41, 5.74]]}}, "density": {"method": "The volume that VASP's r²SCAN+rVV10 gave after the learned potential's quench.", "known_error": "It was 4% from the measured density (root mean square) in 45 oxide glasses and dense films.", "g_per_cm3": 6.45}, "thermal_conductivity": {"method": "Calculated by the harmonic theory of Allen and Feldman, in r²SCAN+rVV10 without spin, by our plane-wave PAW DFT code. That relaxed the cell's atoms again at its volume, to 0.003 eV/Å, and found its force constants by perturbation theory, at 500 eV and Γ. They were interpolated to 4×4×4 wavevectors, with the long-ranged forces of the Born charges. A mode's diffusivity sums its couplings to the others by the heat flux, and we gave that sum's delta function a Gaussian's standard deviation of 1.1 meV, which is four spacings of the lower half of the modes. The modes have Bose–Einstein statistics, and the structure is frozen at every temperature. Anharmonicity, the long free paths of sound waves, any electrons' heat and a film's interfaces are left out.", "known_error": "It usually reads low, and it failed its check on films. For about 55 bulk oxide glasses at room temperature, it gave a median 0.8 of the measured value, and 0.65 to 1.1 for eight in ten. About a quarter of those were measured as diffusivities, which we multiplied by our own heat capacities. For 19 oxide and nitride films the median was 0.8 too, but that range was 0.5 to 1.6, and it predicted the changes between one laboratory's films no better than assuming none. In–Zn and In–Ga–Zn oxides read 0.45 to 0.75, and no oxide of Hf or Zr could be checked. Other temperatures are nearly unchecked, and the cold values can be much lower still, as Si₃N₄'s was at 100 K.", "at_300_k_w_per_m_k": 0.882, "along_x_y_and_z_at_300_k_w_per_m_k": [0.91, 0.827, 0.91], "by_temperature_w_per_m_k": {"100 K": 0.472, "150 K": 0.635, "200 K": 0.748, "250 K": 0.827, "300 K": 0.882, "400 K": 0.95, "500 K": 0.987, "600 K": 1.01}}, "dielectric_response": {"method": "Perturbation theory in r²SCAN+rVV10 by our DFT code, on a shifted 2×2×2 mesh, with the ions' part from the harmonic modes at Γ. One soft mode can dominate that part in a cell.", "known_error": "These weren't themselves checked against measurements. In 356 oxide cells both constants were a median 2% above those of a method in VASP, whose static constant erred by about 25% against measured oxides. That one was 1.6 to 1.8 times too high for five of nine films with much La or Zr, and only 0.4 to 0.6 of the four highest measured constants, those of Nb₂O₅, SrTa₂O₆, LaLuO₃ and a bismuth borate.", "electronic_dielectric_constant": 4.22, "static_dielectric_constant": 17.9, "mean_born_charges_e": {"Ga": 3.09, "In": 3.36, "O": -2.1, "Sn": 4.14}}, "run_times": ["r²SCAN+rVV10 relaxation, perturbation theory with a field and Allen–Feldman sums in our DFT code (97 atoms): 515 s on 16 vCPUs (AMD EPYC)."]}